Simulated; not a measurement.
{"formula": "Eu3RuO7", "space_group": "Cmcm", "property": "Bader charges", "method": {"name": "r²SCAN, with Bader's analysis of the density", "program": "our DFT code", "known_error": "In our tests on over 100 crystals, our DFT code's and VASP's mean charges of an element differed by 0.01 e in the median, and by about 0.3 e at most, in perchlorates, where our DFT code's match a calculation with all the electrons."}, "notes": ["Sites are numbered by element in the order of the structure's list, and are given only where an element's atoms differ by 0.05 e or more.", "A Bader charge is not an oxidation state: in a salt it's usually smaller, and in an alloy it also counts how the atoms share the space.", "Our own script averages the atoms' charges, and gives any maximum of the density on a bond between two like atoms of a non-metal or metalloid to those atoms.", "The remaining notes are on the crystal's structure and ground state.", "r²SCAN puts Eu's filled 4f levels too high, which narrows the gap of a compound of divalent Eu or closes it, and its volume can be 5% too small. It also binds trivalent Eu too weakly, by about 0.6 eV for each Eu atom beyond its usual error, in our test against measurement.", "Beside the open 4f shell of trivalent Ce, Eu or Yb, the gap in r²SCAN usually opens at the 4f levels, and was 4 to 8 times too narrow in our tests on five oxides.", "r²SCAN can choose the wrong magnetic order, or give one to a crystal that really has none."], "caution": "The crystal's structure or ground state is in some doubt; see the notes after the results.", "values": {"mean_charges_e": {"Eu": 2.08, "Ru": 2.13, "O": -1.2}, "charges_of_unlike_sites_e": {"O1": -1.09, "O2": -1.3, "O3": -1.17}, "mean_basin_volumes_Å3": {"Eu": 14.9, "Ru": 9.8, "O": 13.0}}, "structure": {"cell": {"a": 10.734, "b": 7.251, "c": 7.468}, "sites": [["Eu", "4a", 0, 0, 0], ["Eu", "8g", 0.2261, 0.3017, 0.25], ["Ru", "4b", 0, 0.5, 0], ["O", "4c", 0, 0.4172, 0.25], ["O", "8g", 0.1309, 0.0279, 0.25], ["O", "16h", 0.1263, 0.3118, 0.539]], "relaxed_in": "r²SCAN", "starting_structure": "a measured one from the Crystallography Open Database"}, "ground_state": {"method": "r²SCAN", "program": "our DFT code", "energy_above_hull_meV_per_atom": 0, "magnetic_order": "antiferromagnetic"}, "notes_on_the_results": {"notes": ["The remaining notes are on the crystal's structure and ground state.", "Its Eu has a moment of about 6 μB, which marks it as trivalent, or nearly so. The real trivalent ion has no moment in its ground state, since its orbital moment, which is left out here, cancels its spin. r²SCAN also puts its one empty majority-spin 4f level at or just above the Fermi level, which closes any real gap or makes it far too narrow.", "The ground state leaves out spin–orbit coupling, which is strong on Ru, and can change or remove the moments, and with them the order and any gap."]}, "run_times": {"this_property": ["Our DFT code, r²SCAN single point with Bader charges (44 atoms, 64 k-points, spin-polarised): 3.2 min on 16 vCPUs (AMD EPYC)."]}}